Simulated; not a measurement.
{"formula": "SrCo2(PO4)2", "space_group": "P-1", "property": "relaxed structure and formation energy", "method": {"name": "r²SCAN+U (U = 2.3 eV on Co)", "program": "dft", "known_error": "On oxides and halides with a U in our tests, it missed measured formation enthalpies by 0.03 eV per atom and volumes by 1% on average. Its competing phases and elements may have used any of our builds. Put on one zero, their energies agreed within 0.13 meV per atom in nine of ten, but about one magnetic run in fifty ended in another state."}, "notes": ["A learned potential took the relaxation's first steps, and DFT finished it. No distortion of lower symmetry was looked for, except any that an order of spins or orbitals brings, so the crystal may be unstable against one.", "The hull is built from a list of measured and predicted phases of these elements, in the same method. Most of those were relaxed by a learned potential and then loosely by DFT, which in a few left the potential's cell as it was.", "The energies of the metals with a U, and of O₂, F₂ and Cl₂, each have a shift that is fitted to measured formation enthalpies.", "A label such as Co1 counts that element's sites, in the structure's order.", "The formation energy is relative to fcc Sr (ferromagnetic in r²SCAN, unlike the real metal; the moments lower that metal by about 8 meV per Sr atom), Co's fitted energy, black P (measured enthalpies usually start from red P or else from white P, which lies higher) and O₂'s fitted energy.", "Our list of phases has no other structure of this formula, so none was compared.", "In our tests on oxides, the gap in r²SCAN with a U missed measured ones by 0.5 eV on average, and was about as often too wide as too narrow.", "r²SCAN+U can choose the wrong magnetic order, or give one to a crystal that really has none."], "caution": "Some of these results are doubtful; see the notes after them.", "values": {"formation_energy_eV_per_atom": -2.452, "energy_above_hull_meV_per_atom": 0, "band_gap_eV": 3.69, "gap_is_direct": false, "least_direct_gap_eV": 3.9, "density_g_per_cm3": 3.71, "volume_Å3_per_atom": 13.63, "magnetic_order": "ferrimagnetic", "kind_of_order_is_decided_in_this_method": true, "net_moment_μB_per_formula_unit": 0.0, "dimensions_of_bonding": 3, "is_polar": false, "nearest_neighbours_Å": {"P–O": 1.51, "Co–O": 1.94, "Sr–O": 2.53}, "neighbours": {"Sr": "8 O at 2.53 to 2.88 Å", "Co1": "4 O (2 at 1.94, 1 at 1.96 and 1 at 1.99 Å) [CoO₄ tetrahedron, angles 102 to 118°]", "Co2": "5 O (4 at 1.97 to 2.03 and 1 at 2.52 Å)", "P1 and P2": "4 O at 1.51 to 1.57 Å", "O1, O2, O6 and O8": "1 P at 1.53 to 1.54 Å, 1 Co at 1.94 to 1.98 Å (P–O–Co 121 to 137°) and 1 Sr at 2.53 to 2.70 Å", "O3": "1 P at 1.53 Å, 1 Co at 2.52 Å and 2 Sr at 2.56 and 2.66 Å", "O4 and O7": "1 P at 1.57 Å and 2 Co at 1.97 to 2.03 Å", "O5": "1 P at 1.51 Å and 2 Sr at 2.54 and 2.88 Å"}, "shortest_distances_of_other_pairs_Å": {"Co–P": 2.81, "Co–Co": 3.04, "Sr–Co": 3.75}, "lowest_mixture_of_other_formulas": [{"formula": "Co3(PO4)2", "space_group": "P2_1/c", "share_of_atoms": 0.5, "formation_energy_eV_per_atom": -2.041, "structure_is_from": "the Materials Project"}, {"formula": "Sr2Co(PO4)2", "space_group": "P2_1/c", "share_of_atoms": 0.5, "formation_energy_eV_per_atom": -2.855, "structure_is_from": "the Materials Project"}], "energy_above_that_mixture_meV_per_atom": -4}, "structure": {"cell": {"a": 5.02, "b": 8.661, "c": 9.294, "alpha": 114.27, "beta": 102.92, "gamma": 92.97}, "sites": [["Sr", "2i", 0.225, 0.2336, 0.0531], ["Co", "2i", 0.1592, 0.4174, 0.706], ["Co", "2i", 0.3845, 0.1082, 0.4145], ["P", "2i", 0.106, 0.7805, 0.6894], ["P", "2i", 0.3066, 0.7081, 0.187], ["O", "2i", 0.0088, 0.3347, 0.8414], ["O", "2i", 0.0092, 0.6196, 0.7066], ["O", "2i", 0.0267, 0.9355, 0.8186], ["O", "2i", 0.0695, 0.2313, 0.4783], ["O", "2i", 0.3553, 0.7538, 0.0535], ["O", "2i", 0.4165, 0.7958, 0.6992], ["O", "2i", 0.423, 0.8662, 0.3588], ["O", "2i", 0.4406, 0.5568, 0.2007]], "relaxed_in": "r²SCAN+U (U = 2.3 eV on Co)", "before_relaxation": {"source": "a calculated one from the Materials Project", "space_group": "P-1", "cell": {"a": 5.075, "b": 8.741, "c": 9.425, "alpha": 113.89, "beta": 102.83, "gamma": 92.95}, "sites": [["Sr", "2i", 0.2236, 0.236, 0.0506], ["Co", "2i", 0.1531, 0.4109, 0.6985], ["Co", "2i", 0.3876, 0.1082, 0.4135], ["P", "2i", 0.109, 0.7804, 0.6937], ["P", "2i", 0.3131, 0.711, 0.1918], ["O", "2i", 0.0015, 0.3326, 0.8358], ["O", "2i", 0.0163, 0.6195, 0.7122], ["O", "2i", 0.0361, 0.9342, 0.8244], ["O", "2i", 0.0727, 0.2309, 0.4717], ["O", "2i", 0.3612, 0.7572, 0.0594], ["O", "2i", 0.4168, 0.7939, 0.698], ["O", "2i", 0.4273, 0.8685, 0.3617], ["O", "2i", 0.4488, 0.5603, 0.2058]]}}, "notes_on_the_results": {"notes": ["Through its 8 O, Sr shares edges with 1 Sr, 1 Co and 2 P, and corners with 2 Sr, 4 Co and 4 P. Through its 4 O, Co1 shares corners with 3 Sr, 1 Co (Co–O–Co 116°) and 4 P. Through its 5 O, Co2 shares edges with 1 Sr, 1 Co and 1 P, and corners with 1 Sr, 1 Co (Co–O–Co 116°) and 3 P. Through its 4 O, P1 shares edges with 1 Sr and 1 Co, and corners with 2 Sr and 3 Co. Through its 4 O, P2 shares an edge with 1 Sr, and corners with 2 Sr and 4 Co.", "The relaxed crystal is itself among the listed phases, one from the Materials Project, and the Materials Project or the COD lists a sample in its space group.", "Its opposed Co moments are equal, as in an antiferromagnet, and it counts as ferrimagnetic only because no symmetry relates their sites.", "Occupations of the d shells' natural orbitals, out of 1 for each spin, with U = 2.3 eV on Co: Co1, majority 1.00 × 2, 0.99 × 3 and minority 1.00 × 2, 0.09 × 2, 0.08; Co2, majority 1.00 × 3, 0.99 × 2 and minority 1.00, 0.99, 0.11, 0.08, 0.07.", "The electrons with a U may settle in several states, and this is the lowest that a search found in this cell.", "The band gap runs from the top of the valence bands at a point near k = (0.16, 0.01, 0.11) in the spin of the negative moments to the bottom of the conduction bands at Γ in the other. At their nearest, the two edges' k-points lie 0.25 Å⁻¹ apart. The least direct gap within one spin lies at a point near k = (0.47, −0.24, 0.16). Here k is in the reciprocal axes of the conventional cell."]}, "run_times": {"relaxation_and_ground_state": ["The learned potential PET-OMat, first guess at the structure, which DFT may not use (26 atoms): 19 s on 4 vCPUs (AMD EPYC).", "r²SCAN+U single point, 48 runs: from 9 s (26 atoms, 16 k-points, spin-polarised, light settings) to 78 s (52 atoms, 64 k-points, spin-polarised) on 16 vCPUs, summing to 18 min.", "r²SCAN+U search for the lowest filling of the orbitals, 2 runs (26 atoms, 12 k-points, spin-polarised, light settings): 29 s to 2.1 min each on 4 vCPUs (AMD EPYC).", "r²SCAN+U relaxation (26 atoms, 36 k-points, spin-polarised, 6 steps): 37 s on 16 vCPUs (Intel Xeon).", "r²SCAN+U single point with band energies, 2 runs (26 atoms, 128 k-points, spin-polarised): 60 s (bands at 60 k-points) and 1.8 min (bands at 150 k-points) on 16 vCPUs.", "Together these used 6.0 vCPU-hours."]}}